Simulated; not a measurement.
{"formula": "Lu2Fe2O7", "space_group": "Fd-3m", "property": "relaxed structure and formation energy", "method": {"name": "r²SCAN+U (U = 2.5 eV on Fe)", "program": "dft", "known_error": "On oxides and halides with a U in our tests, it missed measured formation enthalpies by 0.03 eV per atom and volumes by 1% on average. Its competing phases and elements may have used any of our builds. Put on one zero, their energies agreed within 0.13 meV per atom in nine of ten, but about one magnetic run in fifty ended in another state."}, "notes": ["A learned potential took the relaxation's first steps, and DFT finished it. No distortion of lower symmetry was looked for, except any that an order of spins or orbitals brings, so the crystal may be unstable against one.", "The hull is built from a list of measured and predicted phases of these elements, in the same method. Most of those were relaxed by a learned potential and then loosely by DFT, which in a few left the potential's cell as it was.", "The energies of the metals with a U, and of O₂, F₂ and Cl₂, each have a shift that is fitted to measured formation enthalpies.", "The states at the Fermi level are averaged over about 0.1 eV.", "A label such as O1 counts that element's sites, in the structure's order.", "The formation energy is relative to hcp Lu (ferromagnetic in r²SCAN, unlike the real metal; the moments lower that metal by about 25 meV per Lu atom), Fe's fitted energy and O₂'s fitted energy.", "Our list of phases has no other structure of this formula, so none was compared.", "r²SCAN+U can choose the wrong magnetic order, or give one to a crystal that really has none."], "caution": "Some of these results are doubtful; see the notes after them.", "values": {"formation_energy_eV_per_atom": -2.548, "energy_above_hull_meV_per_atom": 30, "band_gap_eV": 0.0, "states_at_fermi_level_per_eV_per_atom": 0.18, "unenhanced_sommerfeld_coefficient_mJ_per_K2_per_mol_of_atoms": 0.43, "density_g_per_cm3": 7.82, "volume_Å3_per_atom": 11.07, "magnetic_order": "ferromagnetic", "kind_of_order_is_decided_in_this_method": true, "net_moment_μB_per_formula_unit": 8.0, "dimensions_of_bonding": 3, "is_polar": false, "nearest_neighbours_Å": {"Fe–O": 1.94, "Lu–O": 2.15}, "neighbours": {"Lu": "8 O (2 at 2.15 and 6 at 2.41 Å, the nearest two 180° apart)", "Fe": "6 O at 1.94 Å [FeO₆ octahedron, angles 82 to 98°]", "O1": "4 Lu at 2.15 Å", "O2": "2 Fe at 1.94 Å (130° apart) and 2 Lu at 2.41 Å"}, "shortest_distances_of_other_pairs_Å": {"Lu–Lu": 3.51, "Lu–Fe": 3.51, "Fe–Fe": 3.51}, "lowest_mixture_of_other_formulas": [{"formula": "LuFeO3", "space_group": "Pnma", "share_of_atoms": 0.909, "formation_energy_eV_per_atom": -2.837, "structure_is_from": "the Materials Project"}, {"formula": "O2", "share_of_atoms": 0.091}], "energy_above_that_mixture_meV_per_atom": 30}, "structure": {"origin_choice": 2, "cell": {"a": 9.914}, "sites": [["Lu", "16c", 0, 0, 0], ["Fe", "16d", 0.5, 0.5, 0.5], ["O", "8a", 0.125, 0.125, 0.125], ["O", "48f", 0.4167, 0.125, 0.125]], "relaxed_in": "r²SCAN+U (U = 2.5 eV on Fe)", "before_relaxation": {"source": "a guess, made by putting other elements into another crystal's structure, and relaxing or resizing it with learned potentials", "space_group": "Fd-3m", "origin_choice": 2, "cell": {"a": 9.677}, "sites": [["Lu", "16c", 0, 0, 0], ["Fe", "16d", 0.5, 0.5, 0.5], ["O", "8a", 0.125, 0.125, 0.125], ["O", "48f", 0.4193, 0.125, 0.125]]}}, "notes_on_the_results": {"notes": ["Through its 8 O, Lu shares edges with 6 Lu and 6 Fe. Through its 6 O, Fe shares edges with 6 Lu, and corners with 6 Fe (Fe–O–Fe 130°).", "The relaxed crystal is itself among the listed phases, one built by analogy with a form of Y₂Fe₂O₇.", "The Fe ions lie on a symmetry axis and, by a rough count from the net moment, may have their d level partly filled, and no run started from a Jahn–Teller distortion that alternates from ion to ion. So r²SCAN+U could have missed a gap that needs such a distortion, or an order of the orbitals or charges.", "Occupations of the d shells' natural orbitals, out of 1 for each spin, with U = 2.5 eV on Fe: Fe, majority 1.00 × 2, 0.99, 0.89 × 2 and minority 0.32 × 2, 0.12 × 2, 0.09.", "The electrons with a U may settle in several states, and this is the lowest that a search found in this cell.", "The crystal comes out as a metal with its U, which suits insulators: a U favours moments, and an order of charges or orbitals that would open a gap can be missed."]}, "run_times": {"relaxation_and_ground_state": ["The learned potential PET-OMat, first guess at the structure, which DFT may not use (22 atoms): 9 s on 4 vCPUs (AMD EPYC).", "r²SCAN+U single point, 10 runs (22 atoms, spin-polarised): from 13 s (3×3×3 k-mesh, light settings) to 57 s (4×4×4 k-mesh, light settings) on 4 vCPUs (Intel Xeon), summing to 4.5 min.", "r²SCAN+U single point, 6 runs (spin-polarised): from 18 s (22 atoms, 7×7×7 k-mesh) to 3.5 min (44 atoms, 256 k-points) on 16 vCPUs (Intel Xeon), summing to 6.0 min.", "r²SCAN+U search for the lowest filling of the orbitals, 3 runs (22 atoms, spin-polarised, light settings): from 20 s to 7.4 min (both of those: 16 k-points) on 4 vCPUs (Intel Xeon), summing to 8.1 min.", "r²SCAN+U relaxation, 4 runs (spin-polarised): from 22 s (22 atoms, 4×4×4 k-mesh, 5 steps) to 1.7 min (44 atoms, 108 k-points, 8 steps) on 16 vCPUs (Intel Xeon), summing to 4.2 min.", "r²SCAN+U single point, 2 runs (22 atoms, 4×4×4 k-mesh): 23 s (light settings) and 42 s (spin-polarised) on 4 vCPUs (Intel Xeon).", "r²SCAN+U single point with band energies, 2 runs (22 atoms, 8×8×8 k-mesh, spin-polarised): 25 s (bands at 6 k-points) and 52 s (bands at 45 k-points) on 16 vCPUs (Intel Xeon).", "Together these used 4.0 vCPU-hours."]}}